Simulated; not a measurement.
{"formula": "Tb2Mg", "space_group": "I4/mmm", "property": "magnetic ground state among collinear orders", "method": {"name": "r²SCAN", "program": "our DFT code", "known_error": "On metals with no moment on V to Ni or in an f shell in our tests, it told rightly whether a magnet has a net moment or is an antiferromagnet in 4 of 7, gave moments to 7 of 18 that have no magnetic order, and made weak magnets' moments several times too large. Its competing phases and elements may have used any of our builds. Put on one zero, their energies agreed within 0.13 meV per atom in nine of ten, but about one magnetic run in fifty ended in another state."}, "notes": ["The moments are spins alone, and a site's is that within a sphere whose radius is about 0.4 of its atom's shortest bond.", "Tb is calculated as trivalent, with its 4f electrons held in the core, so their moment and levels are left out. Its PAW file is pslibrary's, regenerated with an added f projector that was set by agreement with VASP."], "caution": "Some of these results are doubtful; see the notes after them.", "values": {"magnetic_order_without_4f_moments": "ferromagnetic", "kind_of_order_is_decided_in_this_method": false, "net_moment_without_4f_moments_μB_per_formula_unit": 0.81, "magnetisation_without_4f_moments_T": 0.11, "site_moments_without_4f_moments_μB": {"Tb": 0.21}, "spin_polarisation_at_fermi_level_percent_without_4f_moments": -15, "list_of_orders": [{"order": "parallel spins", "energy_meV_per_magnetic_atom": 0}, {"order": "no moments", "energy_meV_per_magnetic_atom": 22}]}, "structure": {"cell": {"a": 3.675, "c": 13.023}, "sites": [["Tb", "4e", 0, 0, 0.3409], ["Mg", "2a", 0, 0, 0]], "relaxed_in": "r²SCAN", "starting_structure": "a calculated one from the Materials Project"}, "ground_state": {"method": "r²SCAN", "program": "our DFT code", "energy_above_hull_meV_per_atom": null}, "notes_on_the_results": {"notes": ["A rougher run with slight opposed spins ended close enough in energy to parallel spins that those may not be the lowest, so the kind of order isn't decided.", "By their coarse meshes of k-points, the list's energies can be several meV off.", "Its only moments lie outside the 4f shells of Tb. The real crystal's order would be set by the 4f moments, which are left out.", "The polarisation is averaged over about 0.1 eV, and is negative since it favours the minority spin.", "Learned potentials relaxed some other structures of this formula and put them higher, and DFT didn't calculate them, so one may still be lower.", "DFT often gives a metal weak moments, outside its 4f shells, that the real one lacks, so this one's may not be real. In the real crystal, ordered 4f spins can induce such weak moments, and set their order.", "This is the lowest state found from ten collinear starts. The list's distances and energies, per Tb, are from rougher runs with fewer k-points, on the structure relaxed from parallel spins. With the two compared states relaxed and with the full k-points, the best other state lies 16.4 meV per Tb higher. One rougher run, whose opposed spins are slight within the atomic spheres, ended 6.4 meV per Tb above parallel spins, and isn't counted among the other states. So parallel spins may lead by less or not at all.", "Its lanthanide's own metal may have a lower magnetic order or stacking than we have counted, which could raise the energy above the hull slightly."]}}